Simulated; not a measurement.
{"formula": "Sc3Au2Zn7", "space_group": "R-3m", "property": "plasma frequency and Fermi velocity", "method": {"name": "r²SCAN", "program": "The DFT code and BoltzTraP2 26.3.1", "known_error": "In our tests on 28 metals, its plasma frequencies missed the measured ones by 13% in the median and were mostly too high, most of all in the magnets Fe and FeSn, at 1.7 and 2.6 times the measured."}, "notes": ["BoltzTraP2 interpolated the bands from 2128 irreducible k-points. The sums over the Fermi surface are at 300 K, without spin–orbit coupling. The plasma frequency is Drude's, unscreened. All electrons are taken to have one mean free path λ, which isn't calculated. Correlations that make electrons heavier are left out."], "values": {"plasma_frequency_eV": 4.35, "rms_fermi_velocity_1e5_m_per_s": 4.3, "resistivity_times_mean_free_path_1e-16_ohm_m2": 12.2, "lowest_plasma_frequency_eV": 4.09, "highest_plasma_frequency_eV": 4.48, "resistivity_times_mean_free_path_along_best_axis_1e-16_ohm_m2": 11.2, "resistivity_times_mean_free_path_along_worst_axis_1e-16_ohm_m2": 14.7}, "structure": {"cell": {"a": 5.217, "c": 25.565}, "sites": [["Sc", "3a", 0, 0, 0], ["Sc", "6c", 0, 0, 0.1453], ["Au", "6c", 0, 0, 0.3354], ["Zn", "3b", 0, 0, 0.5], ["Zn", "18h", 0.1629, 0.8371, 0.2467]], "relaxed_in": "r²SCAN", "starting_structure": "a calculated one from the Alexandria database"}, "ground_state": {"method": "r²SCAN", "program": "dft", "energy_above_hull_meV_per_atom": 64, "magnetic_order": "none"}, "notes_on_the_results": {"notes": ["The plasma frequency is 4.48 eV in the ab plane and 4.09 along c, with a root mean square of 4.35. On their own k-mesh, these sums have 0.66 states per eV and atom at the Fermi level.", "The resistivity times λ is 11.2 × 10⁻¹⁶ Ω m² in the ab plane and 14.7 along c, with a harmonic mean of 12.2."]}, "run_times": {"this_property": ["r²SCAN single point with band energies (12 atoms, 256 k-points, bands at 48 k-points): 17 s on 4 vCPUs (AMD EPYC).", "r²SCAN single point with band energies, 9 runs (12 atoms, 256 k-points): from 14 s (bands at 290 k-points) to 66 s (bands at 320 k-points) on 16 vCPUs, summing to 5.0 min.", "BoltzTraP2, band interpolation and Boltzmann transport, 5 runs (12 atoms, 8 bands): from 5 s (48 irreducible k-points) to 50 s (2,128 irreducible k-points) on 4 vCPUs (AMD EPYC), summing to 83 s.", "Together these used 87 vCPU-minutes."]}}